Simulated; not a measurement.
{"formula": "FrMgVF6", "space_group": "Imma", "property": "effective masses", "method": {"name": "r²SCAN+U without spin–orbit coupling or phonons, as the bare bands' conductivity masses, averaged over each edge's carriers at 300 K", "program": "The DFT code and BoltzTraP2 26.3.1"}, "notes": ["A carrier's mass is the harmonic mean over directions.", "The distance to the next band is the least at one k-point, among the states within 0.1 eV of the edge.", "The moments are held in their order, which a real crystal may have lost at 300 K. Another order, even of nearly the same energy, can halve or double a heavy mass.", "Values are capped at 50 mₑ. A heavier mass is only rough, and the interpolation's noise can make it far too light.", "These masses can depend strongly on the U, and with the same U two codes differed by a quarter in one of our tests. Real carriers in such a crystal may hop as small polarons, which are left out.", "Coordinates of k are in the reciprocal axes of the conventional cell.", "The remaining notes are on the crystal's structure and ground state.", "Nearly all the compounds of Fr from which the hull is built are copies of like elements' compounds, so a missing competing phase is likelier than usual.", "In our tests on five chlorides and bromides, the gap in r²SCAN with a U was up to 1.5 eV too narrow. We have tested no fluoride, whose gap may be several eV too narrow.", "r²SCAN+U can choose the wrong magnetic order, or give one to a crystal that really has none."], "caution": "Some of these results are doubtful; see the notes after them.", "structure": {"cell": {"a": 7.281, "b": 7.449, "c": 10.361}, "sites": [["Fr", "4e", 0, 0.25, 0.6175], ["Mg", "4c", 0.25, 0.25, 0.25], ["V", "4a", 0, 0, 0], ["F", "4e", 0, 0.25, 0.3155], ["F", "4e", 0, 0.25, 0.9304], ["F", "16j", 0.1876, 0.0577, 0.1225]], "relaxed_in": "r²SCAN+U (U = 1 eV on V)", "starting_structure": "a guess, made by putting other elements into another crystal's structure, with its cell estimated from like compounds, by learned potentials and a fit to DFT's volumes"}, "values": {"electron_mass_mₑ": "over 50", "electron_masses_by_direction_mₑ": {"along c": "over 50", "along b": "over 50", "along a": "over 50"}, "electron_density_of_states_mass_mₑ": 33, "effective_density_of_conduction_states_at_300_K_per_cm3": 4.8e+21, "conduction_bottom_at": "zone-boundary point k = (0, 0, 1)", "distance_to_the_next_conduction_band_of_its_spin_eV": 1.25, "hole_mass_mₑ": "over 50", "hole_masses_by_direction_mₑ": {"along b": "over 50", "along a": "over 50", "along c": "over 50"}, "hole_density_of_states_mass_mₑ": 37, "effective_density_of_valence_states_at_300_K_per_cm3": 5.7e+21, "valence_top_at": "Γ", "distance_to_the_next_valence_band_of_its_spin_eV": 0.01}, "ground_state": {"method": "r²SCAN+U", "program": "dft", "energy_above_hull_meV_per_atom": 0, "magnetic_order": "antiferromagnetic"}, "notes_on_the_results": {"notes": ["Electrons, whose edge lies at the zone-boundary point k = (0, 0, 1): 800 mₑ along c, 970 along b and 1500 along a, with a harmonic mean of 1000. Their density-of-states mass, with all bands and valleys, is 33.0 mₑ. At the edge's own wavevector, the next band of its spin lies 1.26 eV higher. Among the states within 0.1 eV of the edge, that vertical distance falls to about 1.25 eV.", "Holes, whose edge lies at Γ: 80 mₑ along b, 360 along a and 2200 along c, with a harmonic mean of 190. Their density-of-states mass, with all bands and valleys, is 37.4 mₑ. At the edge's own wavevector, the next band of its spin lies 0.08 eV lower. Among the states within 0.1 eV of the edge, that vertical distance falls to about 0.01 eV.", "The gap of these bands, 1.96 eV, is well under HSE06's, 3.76, but HSE06 can overstate the gaps of such compounds, so either may be the nearer."], "on_the_method": {"known_error": "We have no test on magnets or on bands as narrow as its electrons' and holes', whose masses depend strongly on the functional and the U, and whose real carriers often hop as small polarons."}}, "run_times": {"this_property": ["r²SCAN+U single point with band energies, 4 runs (18 atoms, 5×5×5 k-mesh, spin-polarised): from 44 s (bands at 40 k-points) to 2.1 min (bands at 320 k-points) on 16 vCPUs (Intel Xeon), summing to 5.4 min.", "BoltzTraP2, band interpolation and Boltzmann transport (18 atoms, 6 bands, 57 irreducible k-points): 4 s on 4 vCPUs (AMD EPYC).", "Together these used 87 vCPU-minutes."]}}